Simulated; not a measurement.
{"title": "A matched pair for the selective deposition of Ru: Ru(EtCp)₂, with SiMe₂(NMe₂)₂ as the inhibitor, on Ru(0001) and on hydroxylated Si₃N₄", "precursor": "Ru(EtCp)₂ [bis(ethylcyclopentadienyl)ruthenium]", "inhibitor": "SiMe₂(NMe₂)₂ [bis(dimethylamino)dimethylsilane]", "co-reactant": "H₂ [hydrogen]", "series": ["Selective deposition: Ru(EtCp)₂ [bis(ethylcyclopentadienyl)ruthenium], after each inhibitor, on two surfaces. The first is bare Ru(0001), and the second is β-Si₃N₄(0001) with 6.0 OH and 6.0 NH per nm²", "Selective deposition: Ru(EtCp)₂ [bis(ethylcyclopentadienyl)ruthenium], after SiMe₂(NMe₂)₂ [bis(dimethylamino)dimethylsilane], on two surfaces. The first is bare Ru(0001), and the second is each member in turn"], "method": "Plane-wave PAW DFT, on periodic slabs. Learned potentials quenched any glass and proposed the poses and paths, and r²SCAN+rVV10 refined the lowest, so it gives the structures, bond lengths and charges. The other functionals' energies are single points on those structures, with hybrids only where the slab has a gap. A lower pose or path may exist, and only a few sorts of first reaction were searched. On a layer those were up to three sorts at what is left of the surface, and one attack on the inhibitor.", "known_errors": "Such calculations failed our test of whether they predict a measured selectivity. A kinetic rule, which we fixed beforehand, turned their energies into a call of growth on one surface, on the other, or with no selectivity. It was right for 22 of 50 published cases (44%), where always saying “no selectivity” is right for 25. Of the 25 selective cases it got 6 and had 3 backwards, and it called 9 of the other 25 selective. Where all the functionals agreed it was right for 19 of 38. On 24 further cases it got 11, as does that same guess. This tests the slabs, the energies and that rule together, and says nothing of any one energy's accuracy. The simpler comparisons of rates that are given here weren't tested themselves, and neither they nor the methods' agreement should be read as a forecast of whether or where a film grows. Each surface is one small, ideal patch, which is taken to stay as it is. A rate is that of the most reactive site that was found, however scarce, so a face with few such sites can seem as reactive as one with many. Steps, grain boundaries, dirt, later reactions, the precursor's decomposition in the gas and the growth of nuclei are left out, so a ratio of first steps' rates isn't a film's selectivity. This method's transition states missed our check against measurements: r²SCAN+rVV10 put 18 of 19, mostly of small molecules on silicon and metals, lower against the gas than experiments do, and was off by 0.38 eV on average (76% of their mean size, or 3.7 decades in a rate at 250 °C), and rev-vdW-DF2 by 0.30 eV (59%). A second check judged r²SCAN+rVV10's mean errors by pass marks that we fixed beforehand. Its measurements are mostly of small molecules, and its desorptions mostly of weakly bound ones, near 200 K. The 55 free-energy barriers to desorption from metals were 22% off, mostly too high, which passes, but is no better than guessing one value for all (rev-vdW-DF2 was 30% off, mostly too low, and misses). Without Au and Ag r²SCAN+rVV10's error is 32%, which would miss. The 31 on bare oxides and graphite were 18% off, which passes (rev-vdW-DF2 was 29% off, and misses). The 20 prefactors of desorption were 1.5 decades off, mostly too high, which only just passes, but is no better than guessing one value for all. The 16 free-energy barriers to a first reaction on metals were 26% off, mostly too low, which misses (rev-vdW-DF2 was 26% off, mostly too low, and misses). The 14 free-energy barriers to a layer's decomposition on metals were 51% off, mostly too high, which misses, and is no better than guessing one value for all (rev-vdW-DF2 was 50% off, and misses). The worst was four times too high, in a perfect layer that left its fragments no free site, and 3 more layers gave no value. The 10 chances that a precursor reacts at a collision were 4.2 decades off, too high in 8, which misses, and is no better than guessing one value for all (rev-vdW-DF2 was 4.0 decades off, too high in 8, and misses). About half of those references are our estimates from the dose that saturates a face, whereas the calculation is for its best site. The 12 chances that H₂ or CH₄ reacts at a collision with a metal were 1.6 decades off, too high in 12, which passes (rev-vdW-DF2 was 1.0 decades off, too high in 10, and passes). The 43 full layers' densities were 27% off, which misses. On metals the outcome was right for 42 of 43 molecules that react on heating, and 18 of 27 that leave whole, which misses. Another 5 of its slowest cases hadn't ended. No rate was checked for a precursor of Mo, Ru or Hf, on a native oxide, or for any precursor on a layer. The hydroxylated Si₃N₄ slab isn't in its lowest form. The values here count from the slab as it was prepared, unless they say otherwise.", "definitions": "Energies are electronic ones, in eV, with no zero-point term. A binding energy, a top and a reaction energy count from the surface and the molecule apart, and are negative where they lie lower. A reaction's top is its highest saddle, or what stands in for one, and its products may lie higher still. Its barrier is that top above the whole molecule's bound state, as it's given. No barrier was searched between that state and the gas or a path's start, so the desorption barrier is taken as the binding's size. A reaction's values are those of the site where its path was followed, and its product may lie lower at another. A table of the fastest reaction's rates takes each method's own fastest at each temperature. But on a layer each reaction's way in from the gas was followed too, and gives the top where it's the harder step. A layer's loss counts from the intact layer, with any co-reactant apart. It's that of one of the better-held molecules, so a weaker one may go sooner, and the last ones later. A method that has no value for it is given r²SCAN+rVV10's in the fates. Those and the uptakes are a freshly dosed layer's, before any co-reactant. A star marks what is bound to the surface, and ·H a molecule or ligand that has taken up a hydrogen.", "rates": {"about": "Rates are by transition-state theory, from each named method's energies on r²SCAN+rVV10's structures, with a value for each temperature. The spread is the range of the methods' logarithms. rev-vdW-DF2 and optB88-vdW are close kin, so their agreement shows little. Gases are ideal, with their translation, rigid rotation, symmetry number and spin. Calculated vibrations are r²SCAN+rVV10's harmonic ones, of the whole molecule and of the surface's light atoms that it engages. A small imaginary one counts as real, and any under 50 cm⁻¹ is raised to that. Estimated vibrations come from a rule of ours, which turns a gas's rigid motions into soft vibrations and is fitted to calculated ones, so their prefactors are only typical ones. On 919 calculated states, most of them outside that fit, it misses the free energy's thermal part by 12% on average (about 13-fold in a rate at 280 °C), and by far more with bulky ligands, so it's shifted to match a like calculated state where there is one. For a bulky precursor that is bonded or reacting on an insulator's layer, that shift instead comes from fits of ours to how tightly its structure is held, made on about 4,000 calculated states. With each face left out in turn, they miss those states' thermal part by 5% on average (about threefold in a rate at 250 °C). They're less sure in the most crowded states, and at a top that is no saddle. On a conductor's layer the same fits are used, and are less sure, since they were made on insulators. They're corrected there by half of their mean miss on the clean face, for that precursor or else for others. Every site is taken to cover 0.2 nm², to match the calculated one, to ignore its neighbours and to trap each molecule that strikes it while it's empty. Desorption follows from that by detailed balance. “At once” marks a constant over kT/h, about 10¹³ s⁻¹, where this theory fails and no spread is given. A reaction's rate is how fast an unreacted site is converted for good, if that were its only reaction. A product can fall back until its by-product leaves, or until a further step uses it up, which is assumed to take a second. Only the time that a site spends unreacted is counted, so a rate can exceed that step's. A layer's group that leaves as a molecule counts as lost only once it's in the gas. An H atom that splits off an arriving molecule on a metal is assumed not to return. The rate includes the wait for a molecule, so it can't exceed the collisions, and methods that all reach that limit may still differ on the barrier. Tunnelling, other conformers and a weakly bound molecule's free gliding are left out, so the spread isn't the whole error. These are single steps on an ideal face, and not rates of growth.", "celsius": [150, 250, 350], "pressures_Pa": {"precursor": 10, "inhibitor": 100, "co-reactant": 100}}, "surfaces": {"Ru(0001)": {"is": "bare Ru(0001)", "work_function_eV": {"r²SCAN+rVV10": 5.15}}, "hydroxylated Si₃N₄": {"is": "β-Si₃N₄(0001) with 6.0 OH and 6.0 NH per nm²", "note": "The crystal's own narrow channels run straight through the slab, to its held back. Its lowest empty level lies at its back.", "slab's_band_edges_from_the_vacuum_eV": {"r²SCAN+rVV10": {"highest_filled": -6.61, "lowest_empty": -1.92}, "HSE06-D3(BJ)": {"highest_filled": -7.25, "lowest_empty": -2.17}}}}, "precursor_on_the_clean_surfaces": {"Ru(0001)": {"doubts": ["Some of these results are doubtful; see the notes after them."], "whole_molecule": {"shortest_distances_Å": {"its Ru to the face's Ru": 2.56, "its C to the face's Ru": 2.14}, "its_most_stretched_bond": "Ru–C, by 114%", "bader_charge_of_the_bound_molecule_e": -0.38, "binding_energy_eV": {"r²SCAN+rVV10": -3.15, "rev-vdW-DF2": -2.7, "optB88-vdW": -2.62, "spread": "0.53 eV (17%)"}, "vibrations": "calculated", "desorption": {"log10_prefactor_per_second_at_250_C": 18.1, "log10_rate_constant_per_second": {"r²SCAN+rVV10": [-20.3, -13.0, -8.0], "rev-vdW-DF2": [-15.0, -8.6, -4.3], "optB88-vdW": [-14.0, -7.9, -3.7], "spread": [6.3, 5.1, 4.3]}}}, "fastest_reaction_by_r²SCAN+rVV10_at_250_C": {"equation": "Ru(EtCp)₂ → C₁₄H₁₇Ru* + H*, by C–H scission", "doubts": ["Its top is the highest structure on the lowest way through all that DFT's search calculated, and may be no true saddle.", "Some of these results are doubtful; see the notes after them."], "sort": "scission of one of its C–H bonds", "lengths_at_its_top_Å": {"C–H, parting": 1.44}, "bader_charge_of_the_gas's_atoms_at_its_end_e": -0.59, "reaction_energy_eV": {"r²SCAN+rVV10": -3.94, "rev-vdW-DF2": -3.44, "optB88-vdW": -3.31, "spread": "0.63 eV (16%)"}, "vibrations": "calculated", "log10_prefactor_per_second_at_250_C": 13.0, "notes_on_the_results": {"doubts": ["An approximate top stands in for its transition state, so its rate is rough.", "On its path the molecule comes near its periodic image, so the values include that contact."]}}, "other_reactions": [{"equation": "Ru(EtCp)₂ → Ru(EtCp)* + EtCp*", "no_result": "DFT followed it, but its top, its product or its rate was unsound, so its values are left out. As calculated it wasn't clearly faster than those that are given, though it might be."}], "notes_on_the_results": {"doubts": ["The bound molecule comes within 2.3 Å of its periodic image, so its energy includes that contact.", "The bound molecule has a bond far longer than in the gas (Ru–C, by 114%), so it's only loosely called whole. Its binding, and the barriers that count from it, are those of a molecule that has already opened or partly come apart."]}}}, "inhibitor_on_the_clean_surfaces": {"Ru(0001)": {"whole_molecule": {"shortest_distances_Å": {"its N to the face's Ru": 2.3}, "its_most_stretched_bond": "Si–N, by 4%", "bader_charge_of_the_bound_molecule_e": 0.05, "binding_energy_eV": {"r²SCAN+rVV10": -2.08, "rev-vdW-DF2": -1.63, "optB88-vdW": -1.66, "spread": "0.45 eV (22%)"}, "vibrations": "calculated", "desorption": {"log10_prefactor_per_second_at_250_C": 20.5, "log10_rate_constant_per_second": {"r²SCAN+rVV10": [-3.6, 1.0, 4.1], "rev-vdW-DF2": [1.7, 5.3, 7.8], "optB88-vdW": [1.4, 5.0, 7.5], "spread": [5.3, 4.3, 3.7]}}}, "fastest_reaction_by_r²SCAN+rVV10_at_250_C": {"equation": "SiMe₂(NMe₂)₂ → C₆H₁₇N₂Si* + H*, by C–H scission", "doubts": ["Some of these results are doubtful; see the notes after them."], "sort": "scission of one of its C–H bonds", "lengths_at_its_top_Å": {"C–H, parting": 1.42}, "bader_charge_of_the_gas's_atoms_at_its_end_e": -0.55, "reaction_energy_eV": {"r²SCAN+rVV10": -2.75, "rev-vdW-DF2": -2.23, "optB88-vdW": -2.15, "spread": "0.60 eV (22%)"}, "vibrations": "calculated", "log10_prefactor_per_second_at_250_C": 12.3, "notes_on_the_results": {"doubts": ["Its reaction energy is that of a lower form of the product, to which no way was calculated."]}}, "other_reactions": [{"equation": "SiMe₂(NMe₂)₂ → SiMe₂(NMe₂)* + NMe₂*", "r²SCAN+rVV10": {"reaction_energy_eV": -2.41}, "notes_on_the_results": {"doubts": ["At 250 °C its product mostly falls back."]}}]}, "hydroxylated Si₃N₄": {"cell": "1.50 nm², 150 atoms before the gas, 1×1 k-points and 540 eV", "whole_molecule": {"shortest_distances_Å": {"its N to the face's H": 1.51}, "its_most_stretched_bond": "Si–N, by 4%", "bader_charge_of_the_bound_molecule_e": 0.13, "binding_energy_eV": {"r²SCAN+rVV10": -0.99, "rev-vdW-DF2": -0.92, "optB88-vdW": -1.14, "HSE06-D3(BJ)": -1.01, "ωB97M-V": -0.95, "spread": "0.22 eV (22%)"}, "vibrations": "calculated", "desorption": {"log10_prefactor_per_second_at_250_C": 18.2, "log10_rate_constant_per_second": {"r²SCAN+rVV10": [7.4, 9.5, 10.9], "rev-vdW-DF2": [8.2, 10.1, 11.4], "optB88-vdW": [5.5, 8.0, 9.6], "HSE06-D3(BJ)": [7.1, 9.3, 10.7], "ωB97M-V": [7.7, 9.8, 11.1], "spread": [2.7, 2.1, 1.8]}}}, "fastest_reaction_by_r²SCAN+rVV10_at_250_C": {"equation": "O–H* + SiMe₂(NMe₂)₂ → O–SiMe₂(NMe₂)* + HNMe₂", "doubts": ["Some of these results are doubtful; see the notes after them."], "sort": "exchange of its NMe₂ with the face's O–H", "lengths_at_its_top_Å": {"O–H, parting": 2.29, "H–N, forming": 1.01, "Si–O, forming": 1.81}, "reaction_energy_with_the_by_product_in_the_gas_eV": {"r²SCAN+rVV10": -1.1, "rev-vdW-DF2": -1.01, "optB88-vdW": -1.19, "HSE06-D3(BJ)": -1.2, "ωB97M-V": -1.18, "spread": "0.19 eV (17%)"}, "desorption_barrier_of_the_by_product_eV": {"r²SCAN+rVV10": 0.86, "rev-vdW-DF2": 0.86, "optB88-vdW": 0.96, "HSE06-D3(BJ)": 0.87, "ωB97M-V": 0.78, "spread": "0.18 eV (21%)"}, "vibrations": "calculated", "log10_prefactor_per_second_at_250_C": 11.5, "notes_on_the_results": {"doubts": ["Another proposed path, which might be lower, came to nothing in DFT."]}}}}, "inhibitor_layers": {"Ru(0001)": {"form": "a layer of SiC₆H₁₇N₂ from SiMe₂(NMe₂)₂, held by C–Ru and N–Ru bonds (SiMe₂(NMe₂)₂ → SiC₆H₁₇N₂* + ½ H₂)", "molecules_in_the_cell": 3, "molecules_per_nm2": 1.9, "height_Å": 5.5, "bonds_to_the_face": {"C–Ru": {"for_each_molecule": 1.7, "mean_Å": 2.22}, "N–Ru": {"for_each_molecule": 1.3, "mean_Å": 2.29}}, "share_of_the_face_hidden_from_above": 0.93, "widest_opening_from_above_Å": 1.3, "widest_opening_with_one_missing_Å": 5.4, "energy_of_adding_the_first_eV": {"r²SCAN+rVV10": -2.2, "rev-vdW-DF2": -1.79, "optB88-vdW": -1.77, "spread": "0.43 eV (20%)"}, "loss_by_heat": {"equation": "C₆H₁₇N₂Si* → CH₂* + C₅H₁₅N₂Si*", "doubts": ["Only the scission of one of each molecule's Si–C bonds was searched. Its other bonds may part far sooner.", "Some of these results are doubtful; see the notes after them."], "reaction_energy_eV": {"r²SCAN+rVV10": -0.59, "rev-vdW-DF2": -0.53, "optB88-vdW": -0.32, "spread": "0.27 eV (46%)"}, "vibrations": "calculated and estimated", "log10_rate_of_crossing_its_top_per_molecule_per_second": {"r²SCAN+rVV10": [10.8, 11.1, 11.4], "rev-vdW-DF2": [10.8, 11.2, 11.4], "optB88-vdW": [8.9, 9.6, 10.1], "spread": [1.9, 1.6, 1.3]}, "notes_on_the_results": {"doubts": ["By r²SCAN+rVV10 at 250 °C its product mostly falls back, so its rate of crossing is an upper limit on its decomposing by this path.", "In C₆H₁₇N₂Si* → CH₂* + C₅H₁₅N₂Si* nothing was followed to the gas. Its products were reached by no joined path, and may still lie far above their lowest places. So the molecule may decompose nearly as fast as it crosses that top.", "Its reaction energy is that of a lower form of the product, to which no way was calculated."]}}, "loss_by_H₂": {"equation": "C₆H₁₇N₂Si* + H₂ → SiMe₂(NMe₂)₂ + H*", "doubts": ["Some of these results are doubtful; see the notes after them."], "reaction_energy_with_the_by_product_in_the_gas_eV": {"r²SCAN+rVV10": 0.63, "rev-vdW-DF2": 0.38, "optB88-vdW": 0.56, "spread": "0.25 eV (40%)"}, "vibrations": "calculated", "log10_rate_per_molecule_per_second": {"r²SCAN+rVV10": [0.7, 1.6, 2.1], "rev-vdW-DF2": [0.1, 0.9, 1.4], "optB88-vdW": [-0.5, 0.5, 1.1], "spread": [1.2, 1.1, 1.0]}, "notes_on_the_results": {"doubts": ["The layer is crowded, in that its weakest molecule gains 1.4 eV less than a lone one in r²SCAN+rVV10. Any one molecule's loss can relieve that, so a fast loss may only thin the layer."]}}}, "hydroxylated Si₃N₄": {"form": "a layer of SiC₄H₁₂N from SiMe₂(NMe₂)₂, held by Si–O bonds, in place of some of the face's H (SiMe₂(NMe₂)₂ + H* → SiC₄H₁₂N* + C₂H₇N)", "molecules_in_the_cell": 3, "molecules_per_nm2": 2.0, "height_Å": 3.9, "bonds_to_the_face": {"Si–O": {"for_each_molecule": 1.0, "mean_Å": 1.65}}, "hydrogen_bonds": {"the face's O–H to its N": {"for_each_molecule": 1.0, "mean_Å": 2.26}}, "share_of_the_face_hidden_from_above": 0.85, "widest_opening_from_above_Å": 1.3, "widest_opening_with_one_missing_Å": 6.7, "face's_protons_left_in_the_cell": {"N–H": 9, "O–H": 6}, "energy_of_adding_the_first_eV": {"r²SCAN+rVV10": -1.19, "rev-vdW-DF2": -1.08, "optB88-vdW": -1.27, "HSE06-D3(BJ)": -1.25, "ωB97M-V": -1.27, "spread": "0.19 eV (16%)"}, "loss_by_heat": {"equation": "C₄H₁₂NOSi* + H* → C₄H₁₃NOSi", "reaction_energy_with_the_by_product_in_the_gas_eV": {"r²SCAN+rVV10": 4.5, "rev-vdW-DF2": 4.13, "optB88-vdW": 4.48, "HSE06-D3(BJ)": 4.59, "ωB97M-V": 4.66, "spread": "0.53 eV (12%)"}, "vibrations": "calculated", "log10_rate_per_molecule_per_second": {"r²SCAN+rVV10": [-32.1, -22.1, -15.3], "rev-vdW-DF2": [-27.6, -18.5, -12.3], "optB88-vdW": [-31.8, -21.9, -15.2], "HSE06-D3(BJ)": [-33.1, -23.0, -16.1], "ωB97M-V": [-34.0, -23.7, -16.7], "spread": [6.4, 5.2, 4.4]}}, "loss_by_H₂": {"equation": "C₄H₁₂NSi* + H₂ → C₄H₁₃NSi + H*", "reaction_energy_with_the_by_product_in_the_gas_eV": {"r²SCAN+rVV10": 1.66, "rev-vdW-DF2": 1.53, "optB88-vdW": 1.87, "HSE06-D3(BJ)": 1.64, "ωB97M-V": 1.79, "spread": "0.34 eV (20%)"}, "vibrations": "calculated", "log10_rate_per_molecule_per_second": {"r²SCAN+rVV10": [-26.9, -21.0, -17.0], "rev-vdW-DF2": [-26.4, -20.6, -16.7], "optB88-vdW": [-27.3, -21.3, -17.3], "HSE06-D3(BJ)": [-26.9, -21.0, -17.0], "ωB97M-V": [-28.3, -22.1, -18.0], "spread": [1.9, 1.5, 1.3]}}}}, "precursor_on_a_full_layer": {"Ru(0001)": {"note": "These take the layer as given, though r²SCAN+rVV10 doesn't show it to stay at 150 or 250 or 350 °C.", "not_searched": ["The clean face's reaction Ru(EtCp)₂ → Ru(EtCp)* + EtCp* wasn't searched here."], "whole_molecule": {"shortest_distances_Å": {"its H to an inhibitor's N": 2.49}, "height_of_its_Ru_above_the_undisturbed_layer's_highest_heavy_atom_Å": 1.5, "bader_charge_of_the_bound_molecule_e": 0.01, "binding_energy_eV": {"r²SCAN+rVV10": -0.79, "rev-vdW-DF2": -0.65, "optB88-vdW": -0.9, "spread": "0.25 eV (32%)"}, "vibrations": "estimated", "desorption": {"log10_prefactor_per_second_at_250_C": 18.2, "log10_rate_constant_per_second": {"r²SCAN+rVV10": [10.2, 11.7, 12.8], "rev-vdW-DF2": [11.9, "at once", "at once"], "optB88-vdW": [8.8, 10.6, 11.8], "spread": [3.1, null, null]}}}, "fastest_reaction_by_r²SCAN+rVV10_at_250_C": {"equation": "Ru(EtCp)₂ → C₁₄H₁₇Ru* + H*, by C–H scission", "doubts": ["Some of these results are doubtful; see the notes after them."], "sort": "scission of one of its C–H bonds", "lengths_at_its_top_Å": {"C–H, parting": 1.52}, "reaction_energy_eV": {"r²SCAN+rVV10": -0.4, "rev-vdW-DF2": -0.16, "optB88-vdW": -0.4, "spread": "0.24 eV (60%)"}, "vibrations": "estimated", "log10_prefactor_per_second_at_250_C": 12.9, "notes_on_the_results": {"doubts": ["By r²SCAN+rVV10 at 250 °C its H could return within a second, so its rate holds only if that H is carried off.", "Its saddle wasn't followed down to the reactants and the products.", "The search moved inhibitors by up to 1.6 Å across the face, and the energies include that. No barrier to those moves was calculated, so the layer may block more than this shows."]}}}, "hydroxylated Si₃N₄": {"cell": "1.50 nm², with 201 atoms in the slab and its layer, 1×1 k-points and a cutoff of 540 eV", "whole_molecule": {"shortest_distances_Å": {"its Ru to an inhibitor's H": 3.02}, "height_of_its_Ru_above_the_undisturbed_layer's_highest_heavy_atom_Å": 2.8, "bader_charge_of_the_bound_molecule_e": 0.01, "binding_energy_eV": {"r²SCAN+rVV10": -0.59, "rev-vdW-DF2": -0.54, "optB88-vdW": -0.8, "HSE06-D3(BJ)": -0.67, "spread": "0.26 eV (44%)"}, "vibrations": "estimated", "desorption": {"log10_rate_constant_per_second": {"r²SCAN+rVV10": [12.6, "at once", "at once"], "rev-vdW-DF2": ["at once", "at once", "at once"], "optB88-vdW": [10.0, 11.6, 12.7], "HSE06-D3(BJ)": [11.6, 12.9, "at once"]}}}}}, "precursor_on_a_layer_with_one_molecule_missing": {"Ru(0001)": {"note": "These take the layer as given, though r²SCAN+rVV10 doesn't show it to stay at 150 or 250 or 350 °C.", "not_searched": ["No further reaction was searched, since in the learned potential the precursor reacts freely with the face itself."], "whole_molecule": {"shortest_distances_Å": {"its H to the face's Ru": 2.92}, "height_of_its_Ru_above_the_undisturbed_layer's_highest_heavy_atom_Å": 0.3, "bader_charge_of_the_bound_molecule_e": -0.09, "binding_energy_eV": {"r²SCAN+rVV10": -1.18, "rev-vdW-DF2": -1.0, "optB88-vdW": -1.32, "spread": "0.32 eV (27%)"}, "vibrations": "estimated", "desorption": {"log10_prefactor_per_second_at_250_C": 18.2, "log10_rate_constant_per_second": {"r²SCAN+rVV10": [5.5, 8.0, 9.6], "rev-vdW-DF2": [7.6, 9.7, 11.0], "optB88-vdW": [3.8, 6.6, 8.5], "spread": [3.8, 3.1, 2.5]}}}, "fastest_reaction_by_r²SCAN+rVV10_at_250_C": {"equation": "Ru(EtCp)₂ → C₁₄H₁₇Ru* + H*, by C–H scission", "doubts": ["Some of these results are doubtful; see the notes after them."], "sort": "scission of one of its C–H bonds", "lengths_at_its_top_Å": {"C–H, parting": 1.43}, "reaction_energy_eV": {"rev-vdW-DF2": -0.75, "optB88-vdW": -1.08}, "vibrations": "estimated", "log10_prefactor_per_second_at_250_C": 13.2, "notes_on_the_results": {"doubts": ["By r²SCAN+rVV10 at 250 °C its H could return within a second, so its rate holds only if that H is carried off.", "Its saddle wasn't followed down to the reactants and the products."]}}}}, "comparison": {"about": "These are calculated steps on ideal slabs, and no forecast of whether or where a film grows, even where the methods agree. A rule that we built on such steps called 22 of 50 published cases of selective deposition rightly (44%), where always saying “no selectivity” gets 25. What follows comes from the same states as the rates above. The precursor's uptake is how often an empty site gains it for at least a second. Where the bound molecule stays that long, every collision is assumed to count, less any that a calculated saddle before that state turns back. Otherwise it's the collisions times the chance of its likeliest reaction that leaves its central atom there. It has a range where a product can fall back or carry that atom off, or where the whole molecule, if it ignored its neighbours, would fill most sites but leaves within a second, as the further step that uses that state up takes a second or no time. Where r²SCAN+rVV10 has a by-product leave within that second, its calculated exit is the further step, and gives no range. By our own criterion the inhibitor stays where a lone molecule takes the layer's form within 100 s at 100 Pa, and then can't return to the gas within a second. A form that loses an H to a metal, or an acidic one to a bare metallic nitride's N or a metal's adsorbed O (whose hop to the metal is assumed), stays instead unless it's over 0.2 eV uphill in free energy, with that H adsorbed or gone as H₂ at 0.1 Pa, and always where we lack the H's energy. The layer is then taken to be complete, unless heat removes one of its molecules, or takes one over the top of a scission on a metal (other than a β hydrogen's), within a second, which may only thin it, and the precursor then has no rate. Nor has it where a form that wouldn't last crosses such a top, or loses one of two fragments other than H, sooner than it returns to the gas. Otherwise, where no form stays the surface is taken to be clean, though a few molecules may still break there, and where only another form does, whose layer wasn't calculated, the precursor has no rate. A layer is full by our own cut-off on what a further molecule gains, and a missing molecule's site is as it was before the inhibitor came. Further bonds, cross-links and reactions of a molecule's leftover ligands are left out, and only a few sorts of loss were searched. A form that has given off a by-product is assumed not to return, though on a hydroxylated oxide it might, by taking a neighbouring OH's proton.", "the_inhibitor's_fate": {"Ru(0001)": {"note": "These leave out a possible way of decomposing, which wasn't searched.", "r²SCAN+rVV10": ["thins or decomposes", "thins or decomposes", "thins or decomposes"], "rev-vdW-DF2": ["thins or decomposes", "thins or decomposes", "thins or decomposes"], "optB88-vdW": ["thins or decomposes", "thins or decomposes", "thins or decomposes"]}, "hydroxylated Si₃N₄": {"r²SCAN+rVV10": ["stays", "stays", "stays"], "rev-vdW-DF2": ["reacts too slowly to stay", "reacts too slowly to stay", "reacts too slowly to stay"], "optB88-vdW": ["stays", "stays", "stays"], "HSE06-D3(BJ)": ["stays", "stays", "stays"], "ωB97M-V": ["stays", "stays", "stays"]}}, "log10_of_the_precursor's_uptake_on_Ru(0001)_over_that_on_hydroxylated Si₃N₄": {"without the inhibitor": {"r²SCAN+rVV10": [23.1, 18.5, 15.3], "rev-vdW-DF2": [22.0, 17.6, 14.6], "optB88-vdW": [19.1, 15.2, 12.5], "spread": [4.0, 3.3, 2.8]}}, "at_250_C": {"the inhibitor": "By r²SCAN+rVV10, on Ru(0001) the inhibitor thins or decomposes, and on hydroxylated Si₃N₄ it stays. On Ru(0001) heat breaks up a better-held molecule of the layer in very roughly 10^-11 s (C₆H₁₇N₂Si* → CH₂* + C₅H₁₅N₂Si*, -0.6 eV), though its fragments may rejoin. What that leaves can differ from the calculated gap. On Ru(0001) H₂ removes a better-held molecule of the layer in about 10^-2 s (C₆H₁₇N₂Si* + H₂ → SiMe₂(NMe₂)₂ + H*, +0.6 eV), which may only thin it, as it's crowded. What that leaves can differ from the calculated gap. On hydroxylated Si₃N₄ each of its molecules keeps a reactive group on its Si, whose further reactions are left out. By rev-vdW-DF2, on hydroxylated Si₃N₄ it reacts too slowly to stay.", "without the inhibitor": "By r²SCAN+rVV10, on Ru(0001) the precursor binds by 3.2 eV and stays, and is assumed to be taken up at every collision, which is an upper limit, as any barrier on its way in is left out. On Ru(0001) its bound state already has a bond far longer than in the gas, and so is partly reacted. On hydroxylated Si₃N₄ the precursor is taken up by reacting (O–H* + Ru(EtCp)₂ → O–Ru(EtCp)* + EtCpH), at under 10^-10 s⁻¹. On hydroxylated Si₃N₄ that reaction may have an easier way than the one that is given, so the rate may be too low. Its calculated uptake is at least tenfold faster on Ru(0001) by all 3 methods."}}}